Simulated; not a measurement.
{"formula": "C6H8N2O3", "space_group": "P-1", "property": "band gap", "method": {"name": "HSE06, without phonons or spin–orbit coupling, but for the values that name the coupling", "program": "dft", "known_error": ""}, "notes": ["Coordinates of k are in the reciprocal axes of the conventional cell."], "values": {"band_gap_eV": 3.96, "gap_type": "indirect, but nearly direct", "valence_top_at": "Γ", "conduction_bottom_at": "zone-boundary point k = (0, 0, 0.5)", "least_direct_gap_eV": 3.97, "least_direct_gap_at": "zone-boundary point k = (0, 0, 0.5)", "band_gap_with_spin_orbit_eV": 3.96}, "structure": {"cell": {"a": 5.942, "b": 7.65, "c": 8.323, "alpha": 114.27, "beta": 93.39, "gamma": 94.26}, "sites": [["C", "2i", 0.0422, 0.2592, 0.1443], ["C", "2i", 0.0669, 0.8208, 0.596], ["C", "2i", 0.0924, 0.8196, 0.7588], ["C", "2i", 0.3852, 0.4418, 0.154], ["C", "2i", 0.3942, 0.9651, 0.7154], ["C", "2i", 0.4173, 0.4452, 0.7125], ["H", "2i", 0.0778, 0.2385, 0.5014], ["H", "2i", 0.2885, 0.5331, 0.1103], ["H", "2i", 0.2943, 0.3868, 0.7752], ["H", "2i", 0.298, 0.9095, 0.1395], ["H", "2i", 0.3342, 0.9233, 0.3559], ["H", "2i", 0.3334, 0.5366, 0.6614], ["H", "2i", 0.4386, 0.3264, 0.0376], ["H", "2i", 0.4732, 0.3257, 0.6012], ["O", "2i", 0.0145, 0.7569, 0.0054], ["O", "2i", 0.2374, 0.3547, 0.2395], ["O", "2i", 0.306, 0.9146, 0.8379], ["N", "2i", 0.2557, 0.913, 0.5681], ["N", "2i", 0.4005, 0.9425, 0.2522]], "relaxed_in": "r²SCAN+rVV10", "starting_structure": "a measured one from the Crystallography Open Database"}, "ground_state": {"method": "r²SCAN+rVV10", "program": "dft", "energy_above_hull_meV_per_atom": 221, "band_gap_eV": 3.12, "magnetic_order": "none"}, "notes_on_the_results": {"notes": ["Spin–orbit coupling doesn't change the gap in r²SCAN on this structure, and so is taken not to change HSE06's.", "The remaining notes are on the crystal's structure and ground state.", "Its volume ends 6% smaller than in the measured structure from which it began. The calculation leaves out thermal and zero-point expansion."]}, "run_times": {"this_property": ["HSE06 single point with band energies (38 atoms, 24 k-points, bands at 4 k-points): 23 s on 16 vCPUs (AMD EPYC).", "r²SCAN single point, 2 runs (38 atoms): 5 s (36 k-points) and 16 s (140 k-points) on 16 vCPUs (AMD EPYC).", "r²SCAN single point with band energies, 3 runs (38 atoms, 36 k-points): from 8 s (bands at 30 k-points) to 14 s (bands at 144 k-points) on 16 vCPUs (AMD EPYC), summing to 30 s.", "r²SCAN+SOC single point with band energies (38 atoms, 36 k-points, with a search for the band edges over many further k-points): 42 s on 16 vCPUs (AMD EPYC).", "Together these used 31 vCPU-minutes.", "Of these, the runs added for a study of the band edges with spin–orbit coupling (methods run: r²SCAN, r²SCAN+SOC) used 25 vCPU-minutes.", "A calculation may also rest on runs that weren't added for it."]}}